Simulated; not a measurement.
{"formula": "BiCdS2Br", "space_group": "C2/m", "property": "point defect", "of": {"defect": "Bi on Cd's site", "site": ["Cd", "2c", 0, 0, 0.5]}, "method": {"name": "HSE06 supercell at one k-point, with the atoms held where r²SCAN left them after a search in PBEsol, and corrected for its size", "program": "VASP 6.6.1, with our DFT code for the band gap and the permittivities, and pydefect 0.10.1 for the correction"}, "notes": ["Charges from +3 to +1 were calculated, in a supercell of 50 atoms whose images lie 9.7 Å apart. There, at one mean-value k-point, away from Γ, VASP relaxed eleven defect structures with PBEsol, and then, with r²SCAN, the best at each charge that the defect held. A relaxation stops, often at its first step in the second functional, once it is predicted to gain under 4 meV more in the first or 8 meV in the second, and that gain is counted. One that runs out of steps may have up to 50 meV left. The size correction (after Kumagai and Oba) uses a static permittivity of 15 to 53 by axis. Of two sites it is on the one that is lowest at a charge of +3, by 0.05 eV in PBEsol. Its other charges were started only there, and on another site its levels may differ.", "Only the nearest neighbours are listed, so longer bonds may be left out.", "A shallow level's depth isn't the hybrid's own, since the model takes its mass and permittivity from the study in r²SCAN. In such a compound of Bi, HSE06's gap may be too wide as well as too narrow, and the levels' depths err with it.", "The remaining notes are on the crystal's structure and ground state.", "Without spin–orbit coupling, the gap in r²SCAN of a compound of Pb, Bi or Po can be far wider than the real one, as it is in PbTe and Bi₂Te₃.", "With spin–orbit coupling a gap in r²SCAN is usually too narrow, so it needn't be nearer the real one than the gap without."], "caution": "Some of these results are doubtful; see the notes after them.", "values": {"host_band_gap_eV": 2.58, "stable_charges": [1, 0], "further_charges_may_be_stable": true, "transition_levels": [{"charges": "+1/0", "above_valence_band_eV": 2.58, "below_conduction_band_eV": 0.0, "kind": "shallow donor"}]}, "structure": {"cell": {"a": 13.073, "b": 4.03, "c": 9.656, "beta": 91.58}, "sites": [["Bi", "4i", 0.283, 0, 0.1941], ["Cd", "2a", 0, 0, 0], ["Cd", "2c", 0, 0, 0.5], ["S", "4i", 0.0812, 0, 0.7564], ["S", "4i", 0.3563, 0, 0.9464], ["Br", "4i", 0.3625, 0, 0.57]], "relaxed_in": "r²SCAN", "starting_structure": "a measured one from the Crystallography Open Database"}, "ground_state": {"method": "r²SCAN", "program": "our DFT code", "energy_above_hull_meV_per_atom": 0, "magnetic_order": "none"}, "notes_on_the_results": {"notes": ["VASP then ran HSE06 on two of the defect's structures and on the perfect cell, with the atoms held. Those are the states that were stable in r²SCAN or might become so, and the hybrid hasn't tested any other charge. The valence-band top is the perfect cell's highest level, moved by r²SCAN's step from its k-point to the true top, and the gap of 2.6 eV is HSE06's by our DFT code. These values leave out spin–orbit coupling, which narrows the ground state's gap by 0.43 eV.", "As the Fermi level rises through the gap, the defect's charge seems to go from +1 to 0. (+1/0) is shallow: no supercell had that charge, and a hydrogen-like model with a calculated band mass of 0.41 free-electron masses binds it by under 0.01 eV. No negative state was found to be stable in the gap.", "Counting from the valence-band top, the study from r²SCAN's energies, in the same gap, has (+1/0) shallow, under 0.01 eV from the conduction-band bottom by a hydrogen-like model.", "At a charge of +1, it has 2 S at 2.76 Å and 4 Br at 2.87 Å, where Cd had 2 S at 2.67 Å and 4 Br at 2.80 Å.", "No run was made at a charge of 0, so a deeper state there isn't ruled out. No run was made at a negative charge, since the search stops where PBEsol shows no level of the defect's own for more electrons, so such a state isn't ruled out.", "The study in r²SCAN has these doubts, which the hybrid hasn't tested. A separate search, for the crystal's doping limits, found this defect lower, with a formation energy at the valence-band top of −1.72 eV at a charge of +2, though perhaps on another site. So a stable charge or a level may be missing or wrong here."], "on_the_method": {"known_error": "This sort of defect wasn't checked systematically, but donors' levels deeper than 0.1 eV were 0.3 eV from measured ones on average, and anion vacancies' 0.5 eV."}}, "run_times": {"this_property": ["Our DFT code, r²SCAN single point, 2 runs (10 atoms): 8 s (40 k-points) and 15 s (162 k-points) on 4 vCPUs (AMD EPYC).", "Our DFT code, HSE06 single point with band energies (10 atoms, 48 k-points, bands at 1 k-point): 42 s on 16 vCPUs (AMD EPYC).", "Our DFT code, r²SCAN single point with band energies (10 atoms, 96 k-points, bands at 4 k-points): 19 s on 4 vCPUs (Intel Xeon).", "Our DFT code, r²SCAN DFPT Γ-point phonons, permittivity and Born charges with their ground state (10 atoms, 60 k-points, further k-points of its own for the field's response): 53 s on 16 vCPUs (AMD EPYC).", "pydefect, finite-size charge corrections, 16 runs: 2 to 5 s each on 4 vCPUs, summing to 38 s.", "Its runs, timed or not, include those on the perfect crystal, and the semilocal search for the defect's structures."]}}